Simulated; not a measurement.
{"property": "formation energy and charge levels of a defect in a 2D semiconductor or insulator", "host": "monolayer SnSe₂ (1T)", "formula": "SnSe2", "defect": "Si on a site of Sn", "symbol": "Si_Sn", "series": ["Atoms on a site of Sn, in monolayer SnSe₂, with what is put in changing", "Monolayers with Si on the site of a cation, with the host changing"], "method": "Plane-wave PAW DFT in our DFT code, on a free-standing monolayer that repeats only in its plane, with no symmetry and no vibrations. r²SCAN+rVV10 made 78 rough relaxations in a cell of 36 sites at one k-point, from different sites, remade bonds, random moves and net spins, and from the lowest neutral shapes among 120 relaxations in the learned potential PET-MAD and in another. r²SCAN+rVV10 relaxed the lowest few at each charge in the main cell of 108 sites at Γ, and HSE06, which has no dispersion here, relaxed the lowest few of those, and each charge's shape at the next. r²SCAN+rVV10 also tried HSE06's lowest. rev-vdW-DF2 relaxed only r²SCAN+rVV10's lowest, or failing that HSE06's. Each of these three functionals has its own lattice, which is held. Forces were brought under 0.025 eV/Å. The charges from −2 to +2 were tried. The screened hybrid is a single point on HSE06's structure. It is r²SCAN with a share of exact exchange that follows the sheet's calculated screening, from 10% at short range to 100% at long range. Spin–orbit coupling is only in the values that name it, which are single points with any moment along the normal. Each listed charge's lowest state in the main cell was tested by our DFT code's search for lower electronic states. A charged cell is corrected to a lone defect by our own form of the dielectric-slab correction (after Komsa and others, Phys. Rev. X 4, 031044), with r²SCAN+rVV10's static polarisabilities and the far atoms' potentials.", "lab_check_and_known_error": "This kind missed its lab check for levels, sites and ionisation energies, and passed it for the type of doping. The levels were measured by tunnelling in Mo and W dichalcogenides on substrates, while these sheets are free, and are themselves uncertain by 0.1 to 0.35 eV. With spin–orbit shifts added, HSE06's one-electron levels missed 21 measured depths by 0.30 eV on average (14% of the gap, against a mark of 10%), mostly by being shallower, and ordered 87% of clearly different pairs rightly. Its charge transition levels missed 12 by 0.29 eV (15%), the screened hybrid's by 0.27 (14%), and both ordered only 55% rightly. HSE06 had the measured type of doping in 24 of 26 cases, and the site, shape or spin in 10 of 14, some of them measured on thicker crystals, and two hosts' ionisation energies missed by 3% on average. Before doubtful measurements were set aside those were 25 of 29, 10 of 15 and, for three hosts, 6%. No formation energy was checked against a measurement. In r²SCAN+rVV10, and mostly in Mo and W dichalcogenides, a cell about twice as large moved formation energies and levels by 0.02 eV on average (under 1% of the mean energy or gap), though a shallow carrier's can move by 0.2. In that functional VASP repeated 49 formation energies to 0.02 eV on average (0.7% of their mean size), and 99 levels to under 0.01 eV (0.3% of the gap). In 59 cases from across this kind, a search with three times the starts found an HSE06 state that was over 0.1 eV lower (4% of a typical gap) at 10 of 195 charges, by up to 0.85 eV, though at none in a Mo or W dichalcogenide.", "definitions": "A defect counts as named while its guests stay near their sites and no other atom leaves its own by most of a bond. Other defects of the same atoms, such as swaps, weren't searched in full. Charge transition levels are thermodynamic, between the lowest shapes and spins found at each charge, and include the weakly screened energy of charging a sheet in vacuum. Of the band gaps, only the screened hybrid's and G₀W₀'s have that energy too, so a level just beyond another method's edge (a negative depth) can be inside a free sheet's gap. The screened hybrid's depths can be a few tenths of an eV too large, as its gap is mostly wider than G₀W₀'s and lacks spin–orbit coupling. A substrate or a dielectric would narrow the gap, and make donors and acceptors shallower. A carrier spreads over the cell if its mean weight on the outer half of the atoms is over 60% of that on all. A charge that is only such a carrier isn't counted, and a method that doesn't hold a charge has no value for its levels. A defect that is positive at mid-gap acts as a donor, and one that is negative as an acceptor, while a neutral one may still be a deep trap. There two charges are given where a level lies within 0.1 eV, and a neutral defect's spread carrier counts as given up. The screening length is 2π times the in-plane polarisability. One-electron levels are Kohn–Sham eigenvalues above that method's valence band, aligned by the far atoms with no charge correction. They're among the ten bands on either side of the last filled one, less those that spread over the cell. Without spin or spin–orbit coupling each holds two electrons. HSE06's solid reservoirs have r²SCAN+rVV10's cells, which are scaled to its own minimum unless they hold layers, chains or molecules. In a limit that is rich in one of the host's elements, the monolayer sets the other's, and no further compound is considered. A method in which the monolayer is unstable against its elements has no such limits. Heights count from the bent sheet, and nearest atoms are in Å from the defect's middle, with z along the normal. Moments are Hirshfeld's. A small v is a vacancy.", "notes": ["Si_Sn(+1) is counted, in r²SCAN+rVV10 and the runs that start from it, with another shape. There: One Si lies 0.78 Å along the normal and 0.36 Å sideways from a site of Sn, with 4 Se at 2.30 (×3) and 2.33 Å. From it, that site's other neighbours are 2 Se at 3.63 Å. The sheet bends by 0.2 Å across the cell.", "At the charge +2 the atoms ended as another defect than HSE06's, or didn't settle, in rev-vdW-DF2, so those values are left out.", "At the charge -1, r²SCAN+rVV10 didn't hold a further electron at the defect.", "At the charge -2, r²SCAN+rVV10 didn't hold a further electron at the defect.", "The charge +3 wasn't tried, and may be stable too."], "host_values": {"lattice_constants_Å": {"HSE06": [3.823], "r²SCAN+rVV10": [3.815], "rev-vdW-DF2": [3.848]}, "bonds_in_HSE06_Å": {"Sn–Se": [2.7]}, "band_gap_eV": {"HSE06": 1.52, "screened hybrid": 2.36, "r²SCAN+rVV10": 1.1, "rev-vdW-DF2": 0.71, "r²SCAN+rVV10 with spin–orbit coupling": 1.08, "G₀W₀ from r²SCAN, on HSE06's structure": 2.19}, "valence_band_from_the_vacuum_eV": {"HSE06": -6.58, "screened hybrid": -7.05, "r²SCAN+rVV10": -6.34, "rev-vdW-DF2": -6.17, "r²SCAN+rVV10 with spin–orbit coupling": -6.29}, "static_screening_length_in_r²SCAN+rVV10_Å": 57.8, "carriers_trapped_by_the_perfect_sheet": {"about": "In the same cells and methods, the sheet with no defect was searched for a pair of holes or of electrons that traps itself, from joined atoms and broken bonds, and in HSE06 for a single carrier, from a few distortions. A positive depth means that they are lower trapped than in the band, and a negative one that the state is metastable. No barrier to trapping was calculated, and none of this was checked against a measurement.", "states": [{"carriers": "two holes", "structure_in_HSE06": "Of the host's atoms, these have drawn together: Se–Se from 3.82 to 2.39 Å. Of the host's atoms, these have drawn apart: Se–Sn from 2.70 to 3.85 Å (×2). The sheet bends by 0.2 Å across the cell.", "transition": "(+2/0)", "above_the_valence_band_eV": {"HSE06": -0.08, "screened hybrid": 0.24, "r²SCAN+rVV10": -0.44}}]}, "formation_energy_eV_per_formula_unit": {"HSE06": -1.22, "r²SCAN+rVV10": -1.11, "rev-vdW-DF2": -0.81}}, "formation_energy_when_neutral_eV": {"from diamond-structure Si and α-Sn": {"HSE06": 0.35, "r²SCAN+rVV10": 0.44, "rev-vdW-DF2": 0.32}, "on the two limits": "They are lower bounds, since a guest's own compounds with the host's elements may form first, which can raise them by several eV.", "Sn-rich, with Si from diamond-structure Si": {"HSE06": 0.35, "r²SCAN+rVV10": 0.44, "rev-vdW-DF2": 0.32}, "Se-rich, with Si from diamond-structure Si": {"HSE06": -0.87, "r²SCAN+rVV10": -0.67, "rev-vdW-DF2": -0.49}}, "charge_with_the_Fermi_level_at_mid_gap": {"HSE06": "0", "screened hybrid": "0", "r²SCAN+rVV10": "0", "rev-vdW-DF2": "0"}, "charges_stable_within_the_gap": {"HSE06": [2, 0], "screened hybrid": [2, 0]}, "charge_transition_levels": [{"transition": "(+2/+1)", "caution": "Some of these results are doubtful; see the notes after them.", "from_the_vacuum_eV": {"HSE06": -6.07, "screened hybrid": -6.16, "r²SCAN+rVV10": -6.32, "r²SCAN+rVV10 with spin–orbit coupling": -6.32}, "above_the_valence_band_eV": {"HSE06": 0.5, "screened hybrid": 0.88, "r²SCAN+rVV10": 0.02, "r²SCAN+rVV10 with spin–orbit coupling": -0.03}, "below_the_conduction_band_eV": {"HSE06": 1.02, "screened hybrid": 1.48, "r²SCAN+rVV10": 1.09, "r²SCAN+rVV10 with spin–orbit coupling": 1.11}, "notes_on_the_results": {"caution": ["At the charge +1, r²SCAN+rVV10 has another shape or spin than HSE06, and rev-vdW-DF2 starts from that. At the charge +1 the carrier is lower when spread over the cell in r²SCAN+rVV10, where a higher state that holds it is counted. In HSE06 the charge +1 is never the lowest (negative U)."]}}, {"transition": "(+1/0)", "caution": "Some of these results are doubtful; see the notes after them.", "from_the_vacuum_eV": {"HSE06": -6.7, "screened hybrid": -6.89, "r²SCAN+rVV10": -6.76, "rev-vdW-DF2": -6.55, "r²SCAN+rVV10 with spin–orbit coupling": -6.74}, "above_the_valence_band_eV": {"HSE06": -0.12, "screened hybrid": 0.16, "r²SCAN+rVV10": -0.42, "rev-vdW-DF2": -0.38, "r²SCAN+rVV10 with spin–orbit coupling": -0.45}, "below_the_conduction_band_eV": {"HSE06": 1.65, "screened hybrid": 2.2, "r²SCAN+rVV10": 1.53, "rev-vdW-DF2": 1.09, "r²SCAN+rVV10 with spin–orbit coupling": 1.53}, "notes_on_the_results": {"caution": ["In HSE06 and the screened hybrid the perfect sheet's own level for trapped holes is deeper than this one or within 0.2 eV of it, so in this step the defect holds them little better, if at all. At the charge +1, r²SCAN+rVV10 has another shape or spin than HSE06, and rev-vdW-DF2 starts from that. At the charge +1 the carrier is lower when spread over the cell in r²SCAN+rVV10, where a higher state that holds it is counted. In HSE06 the charge +1 is never the lowest (negative U)."]}}, {"transition": "(+2/0)", "from_the_vacuum_eV": {"HSE06": -6.39, "screened hybrid": -6.53, "r²SCAN+rVV10": -6.54, "r²SCAN+rVV10 with spin–orbit coupling": -6.53}, "above_the_valence_band_eV": {"HSE06": 0.19, "screened hybrid": 0.52, "r²SCAN+rVV10": -0.2, "r²SCAN+rVV10 with spin–orbit coupling": -0.24}, "below_the_conduction_band_eV": {"HSE06": 1.33, "screened hybrid": 1.84, "r²SCAN+rVV10": 1.31, "r²SCAN+rVV10 with spin–orbit coupling": 1.32}}], "agreement_of_the_methods": "HSE06, r²SCAN+rVV10 and rev-vdW-DF2 agree on the sign of the formation energy from the elements, and span 0.12 eV, or 27% of the largest. HSE06, screened hybrid, r²SCAN+rVV10 and rev-vdW-DF2 agree on its charge at mid-gap. From the vacuum, the 3 functionals' (+2/+1) levels span 0.25 eV, or 16% of HSE06's gap. From the vacuum, the 4 functionals' (+1/0) levels span 0.34 eV, or 22% of HSE06's gap. From the vacuum, the 3 functionals' (+2/0) levels span 0.15 eV, or 10% of HSE06's gap.", "states": [{"charge": 2, "method": "HSE06", "net_spin_μB": 0, "structure": "One Se lies 1.57 Å along the normal and 0.68 Å sideways from a site of Sn, with 1 Si at 2.29 Å and 1 Se at 2.32 Å. From it, that site's other neighbours are 4 Se at 3.37, 3.67, 3.81 and 3.90 Å. One Si lies 0.70 Å along the normal and 0.19 Å sideways from a site of Sn, with 4 Se at 2.27 (×2) and 2.29 (×2) Å. A site of Se is empty, and around it Sn–Sn is 4.29 Å, against 3.82 Å in the perfect sheet. Those two sites are 2.70 Å apart. The sheet bends by 0.3 Å across the cell.", "Bader_charges_e": ["Se -0.52", "Si +2.23"], "one_electron_levels_in_the_gap_eV": {"HSE06": ["0.29: filled, 91% on Se, 8% on Sn"], "r²SCAN+rVV10 with spin–orbit coupling": ["0.30 (×2): filled"]}, "charge_correction_eV": 2.21, "nearest_atoms": ["Se 0.55 -0.01 1.61", "Si 0.67 0.46 -0.63", "Se 2.45 1.67 -1.35", "Se -1.10 1.68 -1.38", "Se 0.76 -1.56 -1.71", "Se 2.72 -0.81 1.78", "Sn -3.33 0.79 -0.15", "Sn -1.19 -2.93 -0.32", "Se 0.65 3.34 1.97", "Se -4.95 -0.44 1.52", "Se -3.13 2.76 1.61", "Se -3.02 -3.73 1.44", "Se -3.03 -1.48 -1.54", "Se 0.62 -3.78 1.37", "Sn 4.53 0.64 0.10", "Sn 2.70 -2.81 -0.07", "Sn 2.52 4.09 0.37", "Sn -1.16 4.13 0.34"], "next_states_found": [{"higher_by_eV": {"HSE06": 0.21}, "net_spin_μB": 0, "structure": "One Si lies 0.22 Å along the normal and 0.38 Å sideways from a site of Sn, with 5 Se at 2.31, 2.37 (×2), 2.49 and 2.62 Å. From it, that site's other neighbours are 1 Se at 4.09 Å. Around a taken site of Sn, Se–Se has closed from 3.82 to 3.35 Å (×2). Of the host's atoms, these have drawn together: Se–Se from 3.82 to 2.37 Å. Of the host's atoms, these have drawn apart: Se–Sn from 2.70 to 3.73 Å. The sheet bends by 0.2 Å across the cell."}, {"higher_by_eV": {"HSE06": 0.55}, "net_spin_μB": 2, "structure": "One Se lies 1.49 Å along the normal and 0.27 Å sideways from a site of Sn, with 1 Si at 2.33 Å and 2 Se at 2.33 and 2.88 Å. From it, that site's other neighbours are 3 Se at 3.72, 3.76 and 3.80 Å. One Si lies 0.83 Å along the normal and 0.12 Å sideways from a site of Sn, with 4 Se at 2.25, 2.27 (×2) and 2.33 Å. A site of Se is empty, and around it Sn–Sn is 4.14 Å, against 3.82 Å in the perfect sheet. Those two sites are 2.70 Å apart."}]}, {"charge": 1, "method": "HSE06", "net_spin_μB": 1, "structure": "One Se lies 1.51 Å along the normal and 0.67 Å sideways from a site of Sn, with 1 Si at 2.30 Å and 1 Se at 2.32 Å. From it, that site's other neighbours are 4 Se at 3.36, 3.66, 3.80 and 3.89 Å. One Si lies 0.75 Å along the normal and 0.21 Å sideways from a site of Sn, with 4 Se at 2.28 (×3) and 2.30 Å. A site of Se is empty, and around it Sn–Sn is 4.14 Å, against 3.82 Å in the perfect sheet. Those two sites are 2.70 Å apart. The sheet bends by 0.2 Å across the cell.", "largest_moments_μB": ["Sn 0.24", "Se 0.17", "Se 0.13", "Se 0.11", "Se 0.08"], "Bader_charges_e": ["Se -0.52", "Si +2.24"], "one_electron_levels_in_the_gap_eV": {"HSE06": ["0.29: up, filled, 90% on Se, 9% on Sn", "0.85: up, filled, 69% on Se, 30% on Sn", "0.33: down, filled, 90% on Se, 9% on Sn"], "r²SCAN+rVV10 with spin–orbit coupling": ["0.05: filled", "0.25: empty"]}, "charge_correction_eV": 0.57, "nearest_atoms": ["Se 0.55 0.00 1.58", "Si 0.69 0.45 -0.67", "Se 0.85 -1.56 -1.72", "Se 2.47 1.71 -1.34", "Se -1.09 1.65 -1.42", "Se 2.73 -0.78 1.79", "Sn -1.20 -2.77 0.00", "Sn -3.38 0.74 -0.23", "Se 0.63 3.34 1.94", "Se -3.14 2.72 1.54", "Se -5.00 -0.41 1.52", "Se -3.16 -1.50 -1.56", "Sn 4.52 0.64 0.12", "Sn 2.66 -2.80 -0.04", "Se -3.18 -3.78 1.60", "Se 0.77 -3.86 1.54", "Sn 2.51 4.07 0.33", "Sn -1.17 4.09 0.27"], "next_states_found": [{"higher_by_eV": {"HSE06": 0.04}, "net_spin_μB": 1, "structure": "One Si lies 0.83 Å along the normal and 0.31 Å sideways from a site of Sn, with 4 Se at 2.30 Å. From it, that site's other neighbours are 2 Se at 3.51 and 3.65 Å. Around a taken site of Sn, Se–Se has closed from 3.82 to 3.00 Å. Of the host's atoms, these have drawn apart: Se–Sn from 2.70 to 3.53 Å. The sheet bends by 0.2 Å across the cell."}, {"higher_by_eV": {"HSE06": 0.08}, "net_spin_μB": 1, "structure": "One Si lies 0.81 Å along the normal and 0.37 Å sideways from a site of Sn, with 4 Se at 2.29 and 2.31 (×3) Å. From it, that site's other neighbours are 2 Se at 3.64 and 3.68 Å. The sheet bends by 0.2 Å across the cell."}]}, {"charge": 0, "method": "HSE06", "net_spin_μB": 0, "structure": "One Si lies on a site of Sn, with 6 Se at 2.51 Å.", "Bader_charges_e": ["Si +1.81"], "one_electron_levels_in_the_gap_eV": {"HSE06": [], "r²SCAN+rVV10 with spin–orbit coupling": []}, "nearest_atoms": ["Si 0.00 0.00 -0.01", "Se 0.00 2.01 1.49", "Se 0.00 -2.01 -1.49", "Se -1.74 -1.00 1.49", "Se 1.74 1.01 -1.49", "Se 1.74 -1.00 1.49", "Se -1.74 1.01 -1.50", "Sn 1.88 -3.26 0.00", "Sn -1.88 3.26 0.00", "Sn 3.77 0.00 0.00", "Sn 1.88 3.26 0.00", "Sn -1.89 -3.26 0.00", "Sn -3.77 0.00 0.00"], "next_states_found": [{"higher_by_eV": {"HSE06": 0.36}, "net_spin_μB": 0, "structure": "One Si lies 0.73 Å along the normal and 0.35 Å sideways from a site of Sn, with 4 Se at 2.31 (×3) and 2.34 Å. From it, that site's other neighbours are 2 Se at 3.56 Å. The sheet bends by 0.2 Å across the cell."}, {"higher_by_eV": {"HSE06": 0.98}, "net_spin_μB": 0, "structure": "One Se lies 1.54 Å along the normal and 0.60 Å sideways from a site of Sn, with 1 Si at 2.30 Å and 1 Se at 2.32 Å. From it, that site's other neighbours are 4 Se at 3.34, 3.70, 3.81 and 3.86 Å. One Si lies 0.74 Å along the normal and 0.25 Å sideways from a site of Sn, with 4 Se at 2.24 and 2.29 (×3) Å. A site of Se is empty, and around it Sn–Sn is 3.97 Å, against 3.82 Å in the perfect sheet. Those two sites are 2.70 Å apart. The sheet bends by 0.2 Å across the cell."}]}], "lowest_neutral_shapes_of_the_search": [{"method": "r²SCAN+rVV10, roughly, in the small cell", "above_the_lowest_eV": 0.0, "net_spin_μB": 0, "structure": "One Si lies on a site of Sn, with 6 Se at 2.52 Å."}, {"method": "r²SCAN+rVV10, roughly, in the small cell", "above_the_lowest_eV": 0.5, "net_spin_μB": 0, "structure": "One Si lies 0.69 Å along the normal and 0.31 Å sideways from a site of Sn, with 4 Se at 2.32 (×3) and 2.37 Å. From it, that site's other neighbours are 2 Se at 3.42 Å."}], "run_times": ["r²SCAN+rVV10 single point in our DFT code (36 atoms): 18 s on 4 vCPUs (AMD EPYC).", "r²SCAN+rVV10 rough relaxations of the search, up to eight in turn, in our DFT code, 20 runs (36 atoms): 24 to 835 s each on 4 vCPUs (AMD EPYC, Intel Xeon).", "relaxations with a learned potential, and not DFT (36 atoms): 7 s on one shared H100.", "relaxations with the learned potential PET-MAD, and not DFT (36 atoms): 83 s on 16 vCPUs (AMD EPYC).", "r²SCAN+rVV10 single point in our DFT code, 5 runs (108 atoms): 45 to 165 s each on 16 vCPUs (AMD EPYC, Intel Xeon).", "r²SCAN+rVV10 relaxation in our DFT code, 14 runs (108 atoms): 75 to 795 s each on 16 vCPUs (AMD EPYC, AMD EPYC 9755, Intel Xeon).", "HSE06 single point in our DFT code (108 atoms): 14 s on one H200.", "HSE06 relaxation in our DFT code, 7 runs (108 atoms): 301 to 2,286 s each on 16 vCPUs (AMD EPYC, Intel Xeon).", "HSE06 relaxation in our DFT code, 6 runs (108 atoms): 11 to 22 s each on one H200.", "HSE06 search for a lower electronic state in our DFT code (108 atoms): 1,621 s on 32 vCPUs (Intel Xeon).", "r²SCAN+rVV10 search for a lower electronic state in our DFT code, 4 runs (108 atoms): 155 to 463 s each on 16 vCPUs (AMD EPYC, Intel Xeon).", "screened hybrid single point in our DFT code (108 atoms): 36 s on one H200.", "screened hybrid single point with a search for a lower electronic state in our DFT code, 2 runs (108 atoms): 1,602 to 4,784 s each on 32 vCPUs (AMD EPYC, Intel Xeon).", "rev-vdW-DF2 single point in our DFT code (108 atoms): 47 s on 16 vCPUs (AMD EPYC).", "rev-vdW-DF2 relaxation with a search for a lower electronic state in our DFT code, 3 runs (108 atoms): 83 to 260 s each on 16 vCPUs (AMD EPYC, Intel Xeon).", "r²SCAN+rVV10 spin–orbit single point in our DFT code (108 atoms): 14 s on one H200.", "r²SCAN+rVV10 spin–orbit single point with a search for a lower electronic state in our DFT code, 2 runs (108 atoms): 342 to 1,681 s each on 32 vCPUs (Intel Xeon).", "HSE06 search for a lower electronic state in our DFT code (108 atoms): 2,748 s on 16 vCPUs (Intel Xeon).", "HSE06 search for a lower electronic state in our DFT code, 2 runs (108 atoms): 30 to 37 s each on one H200.", "screened hybrid single point with a search for a lower electronic state in our DFT code (108 atoms): 44 s on one H200.", "r²SCAN+rVV10 spin–orbit single point with a search for a lower electronic state in our DFT code (108 atoms): 12 s on one H200."]}